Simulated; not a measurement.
{"formula": "SnSbO4", "space_group": "Cmmm", "property": "electronic permittivity and Born charges", "method": {"name": "HSE06 perturbation theory, with the ions held, on the structure from r²SCAN", "program": "dft", "known_error": "In our tests of HSE06 on 19 crystals without moments, the electronic permittivity was typically 2% from the measured one, and at worst 35% too low."}, "notes": ["The indices and the reflectance, at normal incidence, hold well below the gap and above the vibrations, and the polarisability is by Clausius and Mossotti's relation. A single permittivity is a mean over directions, and the single index and the reflectance follow from the mean electronic permittivity. The principal indices are listed lowest first, and the birefringence is their spread.", "Tensors have x along a and y in the plane of a and b, and a Born tensor is that of the atom at its site's listed position, with a row for each direction of the field. An element's sites are numbered in the structure's order.", "The structure's stability wasn't tested in HSE06.", "The values leave out spin–orbit coupling."], "caution": "Some of these results are doubtful; see the notes after them.", "values": {"electronic_permittivity": 5.47, "refractive_index": 2.34, "principal_refractive_indices": [2.147, 2.384, 2.474], "birefringence": 0.327, "reflectance_below_the_gap": 0.161, "electronic_polarisability_Å3_per_formula_unit": 10.9, "electronic_permittivity_tensor": [[4.61, 0, 0], [0, 5.68, 0], [0, 0, 6.12]], "born_charges_e": [{"site": "Sn", "mean": 4.57, "tensor": [[5.1, 0, 0], [0, 3.99, 0], [0, 0, 4.62]]}, {"site": "Sb1", "mean": 4.92, "tensor": [[3.77, 0, 0], [0, 5.52, 0], [0, 0, 5.47]]}, {"site": "Sb2", "mean": 5.25, "tensor": [[3.12, 0, 0], [0, 6.14, 0], [0, 0, 6.48]]}, {"site": "O1", "mean": -2.32, "tensor": [[-1.41, 0, 0], [0, -3.04, 0], [0, 0, -2.51]]}, {"site": "O2", "mean": -2.56, "tensor": [[-1.27, 0, 0], [0, -4.5, 0], [0, 0, -1.92]]}, {"site": "O3", "mean": -2.39, "tensor": [[-2.94, 0, -0.28], [0, -1.14, 0], [-0.22, 0, -3.08]]}]}, "structure": {"cell": {"a": 6.772, "b": 6.862, "c": 6.591}, "sites": [["Sn", "4k", 0, 0, 0.2468], ["Sb", "2b", 0.5, 0, 0], ["Sb", "2c", 0.5, 0, 0.5], ["O", "4i", 0, 0.2002, 0], ["O", "4j", 0, 0.1817, 0.5], ["O", "8o", 0.3045, 0, 0.2235]], "relaxed_in": "r²SCAN", "starting_structure": "a calculated one from the Alexandria database"}, "ground_state": {"method": "r²SCAN", "program": "dft", "energy_above_hull_meV_per_atom": 118, "magnetic_order": "none"}, "notes_on_the_results": {"notes": ["Where the gap without exact exchange is narrow or closed, as it is here, HSE06's electronic permittivity can be far off.", "The remaining notes are on the crystal's structure and ground state.", "At its size, the gap in r²SCAN is typically 20 to 40% too narrow, by our tests, and can be under half the real one."]}, "run_times": {"this_property": ["HSE06 single point (12 atoms, 72 k-points): 24 s on 16 vCPUs (Intel Xeon).", "HSE06 DFPT permittivity and Born charges with their ground state (12 atoms, 72 k-points, further k-points of its own for the field's response): 3.0 min on 16 vCPUs (Intel Xeon).", "Together these used 55 vCPU-minutes."]}}